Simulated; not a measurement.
{"formula": "LiSnRuO4", "space_group": "Imma", "property": "Mössbauer parameters", "of": {"nucleus": "99Ru"}, "method": {"name": "r²SCAN", "program": "dft", "known_error": "In our tests its isomer shifts missed 11 measured ones by 0.06 mm/s on average, of a range of 1.9."}, "notes": ["The parameters are for atoms at rest. Velocities are for the γ ray of 89.4 keV. The coupling is eQVzz, for the excited level's tabulated quadrupole moment Q of +231 mb (Stone, IAEA, INDC(NDS)-0833, 2021).", "The hyperfine field rests on the calculated magnetic order, leaves out its orbital and dipolar parts, which can be as large, and isn't given as a value. In our tests on two oxides, with parallel spins, it was 0.9 and 2.9 times the measured one.", "The isomer shift is against Ru metal, from the density at the nucleus by a straight line that is fitted to the measured shifts of 11 sites. Four of those are complex ions, which we calculated in salts of our own choice. We haven't compared this nucleus's calculated couplings with measured ones.", "Spin–orbit coupling is left out, which can move the gradients at and beside Sn. In our tests it moved some heavy elements' by next to nothing, and Bi's in Bi₂Se₃ by over half.", "The gradients are those of the magnetic state, whose order, uneven filling of the orbitals or slight distortion can give a site a gradient or an asymmetry that the structure's symmetry forbids.", "Where the asymmetry is near 1, the signs and Vzz's axis say little.", "The remaining notes are on the crystal's structure and ground state.", "Without a U, r²SCAN can turn an insulating oxide or halide with moments into a metal.", "r²SCAN can give a metal moments that are too large, or that the real one lacks, and can choose the wrong order."], "caution": "The crystal's structure or ground state is in some doubt; see the notes after the results.", "structure": {"cell": {"a": 5.581, "b": 6.332, "c": 9.016}, "sites": [["Li", "4e", 0, 0.25, 0.6315], ["Sn", "4a", 0, 0, 0], ["Ru", "4c", 0.25, 0.25, 0.25], ["O", "8h", 0, 0.0103, 0.2289], ["O", "8i", 0.2426, 0.25, 0.018]], "relaxed_in": "r²SCAN", "starting_structure": "a calculated one from the Alexandria database"}, "values": {"sites": {"Ru": {"isomer_shift_mm_per_s": -0.58, "quadrupole_coupling_mm_per_s": -1.05, "Vzz_1e21_V_per_m2": -13.5, "asymmetry": 0.97, "Vzz_axis": "along c (towards a neighbouring O)", "contact_hyperfine_field_T": null}}}, "ground_state": {"method": "r²SCAN", "program": "dft", "energy_above_hull_meV_per_atom": 71, "magnetic_order": "ferromagnetic", "kind_of_order_is_decided_in_this_method": false}, "notes_on_the_results": {"notes": ["At Ru the calculation gives a contact hyperfine field of −4.0 T, counted as positive along the crystal's net spin moment.", "By Löwdin's projections, Ru's d orbitals hold 6.56 electrons, and dxy + dx²−y² − (dxz + dyz)/2 − dz² is −0.37, with z along the axis of Vzz. These counts move charge from anions to cations, so they compare only between sites with like neighbours, and to about 0.03 electron. A positive imbalance makes Vzz more positive, but uneven p orbitals, which aren't counted, often outweigh it.", "The remaining notes are on the crystal's structure and ground state.", "The magnetic order is undecided, since the lowest states are too close to rank with confidence."]}, "run_times": {"this_property": ["r²SCAN single point with electric field gradients, 2 runs (14 atoms, spin-polarised): 35 s (576 k-points) and 64 s (1,152 k-points) on 16 vCPUs (Intel Xeon).", "r²SCAN single point (14 atoms, 576 k-points, spin-polarised): 50 s on 16 vCPUs (Intel Xeon).", "Together these used 40 vCPU-minutes."]}}